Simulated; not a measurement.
{"formula": "NaAg(NO2)2", "space_group": "Fdd2", "property": "piezoelectric response", "method": {"name": "r²SCAN, from the Berry phases and stresses of strained cells, the Born charges and the vibrations at Γ, at 0 K", "program": "dft", "known_error": "In our tests of r²SCAN on three crystals like wurtzite, d₃₃ was 2 to 20% from the measured one, and a soft crystal's coefficients, or those whose electrons' and atoms' parts largely cancel, can be much further off."}, "notes": ["The coefficients are the independent ones of one domain, in Voigt's notation, with x along a and y in the plane of a and b. e is for a held strain, and d for a free crystal. Both change sign in the inverted crystal.", "The remaining notes are on the crystal's structure and ground state.", "r²SCAN puts Cu's and Ag's filled d levels too high, so such a compound's gap is typically 0.8 to 1.5 eV too narrow, and can close."], "caution": "Some of these results are doubtful; see the notes after them.", "values": {"largest_longitudinal_e_C_per_m2": 0.06, "largest_longitudinal_d_pC_per_N": null, "largest_shear_d_pC_per_N": null, "size_of_hydrostatic_d_pC_per_N": 1.8, "largest_longitudinal_g_mV_m_per_N": null, "largest_thickness_coupling_k2_percent": 0.3, "largest_shear_thickness_coupling_k2_percent": null, "largest_clamped_film_e31f_C_per_m2": 0.22, "largest_harvesting_figure_GPa": 0.71, "e_C_per_m2": {"e15": -0.09, "e24": 0.03, "e31": 0.04, "e32": -0.04, "e33": -0.02}, "d_pC_per_N": null, "elastic_constants_GPa": {"C11": 21.9, "C12": 22.2, "C13": 15.0, "C22": 52.5, "C23": 20.4, "C33": 92.9, "C44": 10.2, "C55": 4.2, "C66": 12.4}}, "structure": {"cell": {"a": 7.506, "b": 11.03, "c": 10.603}, "sites": [["Na", "8a", 0, 0, 0], ["Ag", "8a", 0, 0, 0.4864], ["N", "8a", 0, 0, 0.2782], ["N", "8a", 0, 0, 0.7559], ["O", "16b", 0.0383, 0.4084, 0.1913], ["O", "16b", 0.0303, 0.0939, 0.2156]], "relaxed_in": "r²SCAN", "starting_structure": "a measured one from the Crystallography Open Database"}, "ground_state": {"method": "r²SCAN", "program": "dft", "energy_above_hull_meV_per_atom": 143, "magnetic_order": "none"}, "notes_on_the_results": {"notes": ["Strain coefficients, for a free crystal, as calculated but too unsure to count: d₁₅ = −22.6, d₂₄ = 3.0, d₃₁ = 4.8, d₃₂ = −2.6 and d₃₃ = −0.5 pC/N.", "The longitudinal e is largest in size along (x, y, z) = (0.77, 0.00, 0.63), at −0.06 C/m². Of that, +0.02 comes from the electrons with the atoms held, and −0.08 from the atoms' shifts, to which the vibration at 49 cm⁻¹ (49% Ag, 25% O and 16% N, by kinetic energy) gives −0.04.", "A plate's most nearly longitudinal thickness vibration has a coupling k² of up to 0.3%, with the plate's normal along (x, y, z) = (0.89, 0.00, 0.45). Along it, the static permittivity with the cell held is 6.9, and the stiffness against stretching is 25 GPa. A shear thickness vibration's k² is too unsure to count as a result, since a small error in the forces would change it by more than a quarter.", "In a film that its substrate holds in the plane, the transverse coefficient e₃₁,f, which is the charge on its faces for a stretch in the plane, is up to 0.22 C/m² in size, with the film's normal along (x, y, z) = (0.97, 0.00, 0.24). With that normal, e₃₁,f is +0.22 C/m² for a stretch along (x, y, z) = (−0.24, 0.00, 0.97), against +0.01 for one across that. Of the +0.22, −0.03 comes from the electrons with the atoms held, and +0.25 from the atoms' shifts, to which the vibration at 49 cm⁻¹ (49% Ag, 25% O and 16% N, by kinetic energy) gives +0.13. The harvesting figure e₃₁,f²/ε is up to 0.71 GPa, with the normal along (x, y, z) = (0.97, 0.00, 0.25), where the film's relative permittivity is 7.5.", "The strain coefficients d are too unsure to count one by one, since together they would change by more than a quarter with C₁₁, C₂₂, … C₆₆ each 1 GPa stiffer and the vibrations stiffer by their likely error. Most of that change comes from the elastic constants. So stiffened, the largest longitudinal d would be 4.9 pC/N, a plate's largest voltage coefficient g would be 90.2 mV m/N and the largest shear coefficient would be 16.4 pC/N. The hydrostatic coefficient, which is the polarisation that an equal pressure on all sides gives, is less sensitive, and is 1.8 pC/N in size. For a field along the polar axis, in whichever sense gives the larger result, the least of the three principal strain coefficients is −2.6 pC/N.", "No total e here reaches 0.1 C/m², and two programs' values can differ by 0.02 C/m², so e and the figures that follow from it are rough.", "Without the outer atoms of its molecular groups or complex anions, the crystal is within 0.2 Å of having an inversion centre. So the effect rests on the orientation that those have here.", "Those oversensitive figures came out as follows: the shear k² 3.1%, the largest longitudinal d 6.9 pC/N, a plate's largest g 121.3 mV m/N and the largest shear coefficient 22.6 pC/N."]}, "run_times": {"this_property": ["r²SCAN DFPT Γ-point phonons, permittivity and Born charges with their ground state (16 atoms, 72 k-points, further k-points of its own for the field's response): 53 s on 16 vCPUs (Intel Xeon).", "r²SCAN single point with Berry-phase polarisation, 7 runs (16 atoms, 4×4×4 k-mesh): 11 to 22 s each on 4 vCPUs, summing to 2.3 min.", "Together these used 23 vCPU-minutes."]}}